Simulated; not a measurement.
{"formula": "Sc8PtSn2", "space_group": "C2/m", "property": "altermagnetism and spin splitting", "method": {"name": "r²SCAN", "program": "dft", "known_error": "Its classing of a given order agreed with a second analysis for all 137 antiferromagnets in our tests, so it is as sure as the calculated order and structure."}, "notes": ["The values leave out spin–orbit coupling."], "caution": "The crystal's structure or ground state is in some doubt; see the notes after the results.", "structure": {"cell": {"a": 18.219, "b": 4.694, "c": 6.177, "beta": 105.95}, "sites": [["Sc", "4i", 0.0891, 0, 0.4644], ["Sc", "4i", 0.1474, 0, 0.0126], ["Sc", "4i", 0.2778, 0, 0.6763], ["Sc", "4i", 0.4802, 0, 0.2168], ["Pt", "2a", 0, 0, 0], ["Sn", "4i", 0.321, 0, 0.2458]], "relaxed_in": "r²SCAN", "starting_structure": "a calculated one from the Alexandria database"}, "values": {"is_altermagnet": false, "largest_spin_moment_within_a_sphere_μB": 0.26}, "ground_state": {"method": "r²SCAN", "program": "dft", "energy_above_hull_meV_per_atom": 108, "magnetic_order": "antiferromagnetic", "kind_of_order_is_decided_in_this_method": false}, "notes_on_the_results": {"notes": ["In the calculated order, spins are parallel out to 3.10 Å, and opposed in all of the Sc3–Sc3 pairs at 3.17 Å and in none of the Sc1–Sc2 pairs at 3.25 Å. An element's sites are numbered as they come in the structure. The real crystal's pattern can be another.", "It isn't an altermagnet, since a translation takes one spin's atoms to the other's, which makes the two spins' bands the same at every k-point. None of the orders that were searched is one.", "The remaining notes are on the crystal's structure and ground state.", "The magnetic order is undecided, since the lowest states are too close to rank with confidence. DFT often gives a metal weak moments that the real one lacks, so this one's may not be real."]}}